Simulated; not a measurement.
{"kind": "the pinning of a ferroelectric domain wall by a point defect", "material": "AlN", "phase": "wurtzite (P6₃mc), whose non-polar parent has flat hexagonal layers. That phase is assumed, and needn't be the stable one, nor switch in practice", "condition": "on its own relaxed lattice", "wall": "180° wall on (10-10), the zigzag inversion boundary IDB*", "defect": "B in place of Al, neutral", "site": "at (0.333, 0.667, 0) of the non-polar parent's cell", "method": "Plane-wave PAW DFT at 0 K, with no applied field and no zero-point energy, in our DFT code, whose builds are named with the runs below. The main method is r²SCAN+rVV10, on whose forces the structures were relaxed. The periodic cell has 432 sites and two walls, and is 24 Å long. Its vectors are held at the clean cell's, midway through a step. The defect repeats every 12.4 Å along the wall, one to 185 Å², and every energy is for that area. One wall was put at 4 places, 2.7 Å apart. At each, the defect began on its own site, wherever the switching had carried that, and its diffusion wasn't searched. Deep in a domain the defect lies 7.2 Å or more from either wall. Each time DFT relaxed it, the learned potential PET-MAD then relaxed 11 shaken copies, and DFT tried the lowest other forms that it found, and those from the wall's other places, if any. A wall's stated distance leaves out any slide or lean of under a fifth of a step. At its lowest place, the host's moves and any empty site count from a clean cell whose wall lies only about there, which can shift them by 0.1 Å or more. A climbing elastic band joins each place to the next. It began on the clean wall's path, and on another too where PET-MAD found a lower one from other orders of the moving rows. The wall was held flat, so that all the rows of atoms in one plane reverse together, and PET-MAD proposed the band's steps. A wall that moves row by row meets lower barriers. The values in r²SCAN, PBEsol, LDA and HSE06 are single points on the main method's structures, stretched to each one's own lattice, which tend to agree better than separate relaxations would. Our DFT code's energies are on a shifted 2×2×1 k-mesh, at a cutoff of 540 eV (510 in HSE06). Its search for lower electronic states was on for each of those points, which were closed shells, without spin.", "numerical_checks": "For 55 cases in AlN, GaN and ZnO, a cell of 1.5 or 2 times the area, with longer columns, changed 54 bindings by 0.012 eV on average (7% of their mean size, and 0.15 eV at most, though some under 0.04 eV rose by half or more), and one by 0.22 eV, or 46% (GaN's N vacancy with a charge of +3, which took another form in the wider cell). But the barrier through the defect, less the clean wall's, fell in 46 of the 47 that have one, on average by about 100% of its mean size, and in nine enough to change its sign. For three defects in PbTiO₃, at 2.25 times the area, those two changes were 27% and 87%. For six at HfO₂'s Pbca wall, at twice the area, they were 7% and 104%, and for a charged vacancy the second changed sign. At another of HfO₂'s (010) walls three bindings fell by 8 to 38%, most for a charged vacancy that had held the wall partway through a step. So barriers, and such bindings, hold only for the cell that is named. Other walls of fluorites, and the niobates, hadn't been compared so. In 16 cases VASP's bindings on the same structures differed by 4% on average. Three times as many shaken copies changed none of 15 defects in AlN, HfO₂ and PbTiO₃ by over 1 meV, but shakes can miss a lower form altogether. Only fluorites can have had such starts, and the method says if they did. ", "series": ["The 180° wall on (10-10), the zigzag inversion boundary IDB*, in AlN, on its own relaxed lattice, with a defect at (0.333, 0.667, 0) of the non-polar parent's cell, in a supercell of 432 sites, changing the defect", "The 180° wall on (10-10), the zigzag inversion boundary IDB*, in AlN, with B in place of Al, neutral, at (0.333, 0.667, 0) of the non-polar parent's cell, changing the cell's width"], "lab_check": "No measured barrier or binding energy was found, nor any directly measured wall energy, so those are unchecked. The main method met five of six marks on walls' structure and gap, which were set beforehand. At GaN's (10-10) wall one domain's Ga layers lie 7.5 pm along c from the other's N layers, against a measured 8 ± 1 (7% less), and the wall expands by 4.7 pm, against 0 ± 4, which is the miss (1.7% of the planes' spacing; Labat et al., doi:10.1021/acsnano.5b03857). That plane is lower than (11-20), as is seen. The gap there is unchanged within 0.4%, where luminescence suggests a fall of 0.55% (arXiv:1607.04036). That met its mark only barely, so small changes of a gap shouldn't be trusted. In GaN with 31% Sc, the steps between facing columns are 2% larger for the metals, and 15% smaller for N, than those imaged in a film that its authors modelled at that share (arXiv:2312.08645).", "frame": "The wall lies in the xy plane, with the domain A above it and B below, and a step moves it upwards, so that B grows. From the non-polar parent, A's cations are shifted against its anions towards +x, and B's towards −x, and at a 90° wall both towards +z as well. A row is a line of atoms along x.", "meanings": "The binding energy is how far the lowest of the wall's places lies below the defect deep in the domain that it prefers. It's about zero or negative for a defect that repels the wall. The highest climb is the largest rise from any place to a later one as the wall passes, where steps beyond those calculated are taken to have the clean barrier.", "binding_energy_eV": {"r²SCAN+rVV10": 0.166, "r²SCAN": 0.171, "PBEsol": 0.148, "LDA": 0.146, "HSE06": 0.169}, "energy_deep_in_B_less_that_deep_in_A_eV": {"r²SCAN+rVV10": 0.0, "r²SCAN": 0.0, "PBEsol": 0.0, "LDA": 0.0, "HSE06": 0.0}, "clean_wall's_barrier_eV": {"r²SCAN+rVV10": 6.034, "r²SCAN": 6.017, "PBEsol": 5.594, "LDA": 5.791, "HSE06": 5.947}, "barrier_of_the_step_through_the_defect_upwards_and_downwards_eV": {"r²SCAN+rVV10": [5.759, 5.684], "r²SCAN": [5.73, 5.649], "PBEsol": [5.345, 5.293], "LDA": [5.539, 5.492], "HSE06": [5.667, 5.593]}, "highest_climb_to_pass_the_defect_upwards_and_downwards_eV": {"r²SCAN+rVV10": [6.2, 6.2], "r²SCAN": [6.188, 6.188], "PBEsol": [5.742, 5.742], "LDA": [5.936, 5.936], "HSE06": [6.116, 6.116]}, "agreement": "The methods agree on the sign of the defect's binding energy to the wall, and span 15% of the largest value. The methods agree on the sign of the barrier of the step through the defect, as the mean of its two directions, less the clean wall's, and span 16% of the largest value. The methods agree on the sign of the highest climb to pass the defect, in the harder direction, less the clean wall's barrier, and span 15% of the largest value.", "as_the_wall_passes": {"states": ["defect deep in A", "wall 3.6 Å below the defect", "top of band 1", "wall 0.9 Å below the defect", "top of band 2", "wall 1.8 Å above the defect", "top of band 3", "wall 4.5 Å above the defect", "defect deep in B"], "energies_eV": {"r²SCAN+rVV10": [0.0, -0.003, 5.905, -0.166, 5.592, -0.091, 5.961, -0.003, 0.0], "r²SCAN": [0.0, -0.002, 5.887, -0.171, 5.559, -0.09, 5.943, -0.003, 0.0], "PBEsol": [0.0, -0.005, 5.458, -0.148, 5.196, -0.097, 5.521, -0.002, 0.0], "LDA": [0.0, -0.005, 5.652, -0.146, 5.393, -0.099, 5.715, -0.002, 0.0], "HSE06": [0.0, -0.004, 5.81, -0.169, 5.498, -0.095, 5.869, -0.002, 0.0]}}, "in_r²SCAN+rVV10": {"clean_wall_energy_mJ_per_m2": 257, "single_domain": {"lattice_Å": {"a": 3.104, "c": 4.973}, "change_of_polarisation_as_the_wall_passes_by_Berry_phases_µC_per_cm2": 269.7}, "deep_in_A": {"B in place of Al": {"distances_to_the_nearest_counter_ions_Å": [1.66, 1.67, 1.68, 1.68, 3.14], "Bader_charge": 2.18}, "furthest_move_of_a_host_atom": "N, by 0.22 Å"}, "deep_in_B": {"B in place of Al": {"distances_to_the_nearest_counter_ions_Å": [1.66, 1.68, 1.68, 1.68, 3.14], "Bader_charge": 2.18}, "furthest_move_of_a_host_atom": "N, by 0.22 Å"}, "at_the_lowest_of_the_wall's_places": {"B in place of Al": {"distances_to_the_nearest_counter_ions_Å": [1.65, 1.66, 1.66, 1.68, 3.19], "Bader_charge": 2.19}, "furthest_move_of_a_host_atom": "N, by 0.23 Å"}}, "from_the_last_filled_level_to_the_first_empty_one_on_the_k-mesh_deep_in_A_deep_in_B_and_at_the_lowest_place_eV": {"r²SCAN+rVV10": [5.17, 5.17, 5.16], "HSE06": [5.92, 5.92, 5.91], "with_the_walls_and_no_defect": {"r²SCAN+rVV10": 5.18, "HSE06": 5.93}}, "structure_in_r²SCAN+rVV10": {"about": "The atoms within 3.9 Å of the defect at the lowest of the wall's places, in Å from it.", "atoms": ["B 0.000 0.000 0.000", "N 1.647 0.000 0.048", "N -0.589 -1.364 0.748", "N -0.589 1.364 0.748", "N -0.229 0.000 -1.667", "Al 1.673 0.000 -1.829", "Al 2.373 -1.540 0.856", "Al 2.373 1.540 0.856", "Al -0.062 -1.508 2.607", "Al -0.062 1.509 2.607", "Al -2.508 1.500 0.806", "Al -2.508 -1.500 0.806", "Al -0.082 -3.045 -0.018", "Al -0.082 3.045 -0.018", "Al -0.775 1.530 -2.674", "Al -0.775 -1.530 -2.674", "N -3.188 0.000 -0.028", "N 1.826 -1.549 2.657", "N 1.826 1.550 2.657", "N 1.834 -3.099 -0.011", "N 1.834 3.100 -0.011", "N -0.657 0.000 3.544", "N -0.186 3.106 -1.883", "N -0.186 -3.106 -1.883", "Al -3.257 0.000 -1.889", "N 2.299 1.532 -2.728", "N 2.299 -1.532 -2.729"]}, "run_times": ["r²SCAN+rVV10 relaxation of the unit cell in our DFT code, with starts or steps proposed by the learned potential PET-MAD, and its Berry phases (4 atoms): 26 s on 8 vCPUs (AMD EPYC).", "r²SCAN+rVV10 relaxations and elastic bands of a clean wall in our DFT code, with starts or steps proposed by the learned potential PET-MAD (36 atoms): 259 s on 8 vCPUs (AMD EPYC).", "r²SCAN+rVV10 single points in our DFT code, with a search for lower electronic states (36 atoms): 39 s on 8 vCPUs (AMD EPYC).", "r²SCAN+rVV10 relaxations and elastic bands of the clean wall in the defect's cell, in our DFT code, with starts or steps proposed by the learned potential PET-MAD (432 atoms): 4,038 s on 32 vCPUs (AMD EPYC).", "r²SCAN+rVV10 relaxations of the defect with the wall at one place, in our DFT code, with starts or steps proposed by the learned potential PET-MAD, 6 runs (432 atoms): 260 to 390 s each on 16 vCPUs (AMD EPYC).", "r²SCAN+rVV10 relaxations in our DFT code, where the defect's forms at the wall's places differed, from each other's: 6 s on 16 vCPUs (AMD EPYC).", "r²SCAN+rVV10 elastic bands of one step of the wall, in our DFT code, with starts or steps proposed by the learned potential PET-MAD, 3 runs (432 atoms): 2,780 to 7,546 s each on 16 vCPUs (AMD EPYC).", "r²SCAN+rVV10 single points in our DFT code, with a search for lower electronic states, 2 runs (432 atoms): 626 to 938 s each on 16 vCPUs (AMD EPYC).", "r²SCAN relaxation of the unit cell in our DFT code, with starts or steps proposed by the learned potential PET-MAD, and its Berry phases (4 atoms): 22 s on 8 vCPUs (AMD EPYC).", "r²SCAN single points in our DFT code, with a search for lower electronic states, 2 runs (432 atoms): 438 to 880 s each on 16 vCPUs (AMD EPYC).", "PBEsol relaxation of the unit cell in our DFT code, with starts or steps proposed by the learned potential PET-MAD, and its Berry phases (4 atoms): 20 s on 8 vCPUs (AMD EPYC).", "PBEsol single points in our DFT code, with a search for lower electronic states, 2 runs (432 atoms): 320 to 602 s each on 16 vCPUs (AMD EPYC).", "LDA relaxation of the unit cell in our DFT code, with starts or steps proposed by the learned potential PET-MAD, and its Berry phases (4 atoms): 17 s on 8 vCPUs (AMD EPYC).", "LDA single points in our DFT code, with a search for lower electronic states, 2 runs (432 atoms): 318 to 658 s each on 16 vCPUs (AMD EPYC).", "HSE06 relaxation of the unit cell in our DFT code, with starts or steps proposed by the learned potential PET-MAD (4 atoms): 19 s on 8 vCPUs (AMD EPYC).", "HSE06 single points in our DFT code, with a search for lower electronic states, 2 runs (432 atoms): 184 to 302 s each on one H200."]}